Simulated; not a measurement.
{"formula": "Mg15Ti", "space_group": "P-6m2", "property": "magnetic ground state among collinear orders", "method": {"name": "r²SCAN", "program": "dft", "known_error": "On metals with no moment on V to Ni or in an f shell in our tests, it told rightly whether a magnet has a net moment or is an antiferromagnet in 4 of 7, gave moments to 7 of 18 that have no magnetic order, and made weak magnets' moments several times too large. Its competing phases and elements may have used any of our builds. Put on one zero, their energies agreed within 0.13 meV per atom in nine of ten, but about one magnetic run in fifty ended in another state."}, "notes": ["The moments are spins alone, and a site's is that within a sphere whose radius is about 0.4 of its atom's shortest bond.", "r²SCAN can give a metal moments that are too large, or that the real one lacks, and can choose the wrong order."], "caution": "Some of these results are doubtful; see the notes after them.", "values": {"magnetic_order": "antiferromagnetic", "kind_of_order_is_decided_in_this_method": true, "net_moment_μB_per_formula_unit": 0.0, "site_moments_μB": {"Ti": [1.66, -1.66]}, "list_of_orders": [{"order": "the ground state's order (spins opposed in 2/3 of the Ti–Ti pairs at 6.34 Å and all at 10.17 Å)", "energy_meV_per_magnetic_atom": -82}, {"order": "spins opposed in 2/3 of the Ti–Ti pairs at 6.34 Å and none at 10.17 Å", "energy_meV_per_magnetic_atom": -62}, {"order": "spins opposed in none of the Ti–Ti pairs at 6.34 Å and all at 10.17 Å", "energy_meV_per_magnetic_atom": -39}, {"order": "parallel spins", "energy_meV_per_magnetic_atom": 0}]}, "structure": {"cell": {"a": 6.354, "c": 10.157}, "sites": [["Mg", "1a", 0, 0, 0], ["Mg", "2h", "1/3", "2/3", 0.2519], ["Mg", "3j", 0.5002, 0.4998, 0], ["Mg", "3k", 0.5015, 0.4985, 0.5], ["Mg", "6n", 0.8362, 0.1638, 0.2539], ["Ti", "1b", 0, 0, 0.5]], "relaxed_in": "r²SCAN", "starting_structure": "a calculated one from the Alexandria database"}, "ground_state": {"method": "r²SCAN", "program": "dft", "energy_above_hull_meV_per_atom": 38}, "notes_on_the_results": {"notes": ["By their coarse meshes of k-points, the list's energies can be several meV off.", "Spins are opposed in 2/3 of the Ti–Ti pairs at 6.35 Å. The spins form alternating (101) layers, 4.8 Å apart.", "This is the lowest state found from five collinear starts. The list's distances and energies, per Ti, are from rougher runs with fewer k-points, on the structure relaxed from parallel spins. With the two compared states relaxed and with the full k-points, this state lies 75 meV per Ti below parallel spins. The list leaves out the state without moments, which lies at +87.", "By our own fit to the orders' energies, the Ti–Ti pairs at 6.34 Å favour opposed spins, yet this order has 1/3 of them parallel. So a non-collinear order, which this search leaves out, is likely to be lower.", "In its magnetic order, a distortion strains the crystal by up to 0.3% and shifts atoms by up to 0.02 Å, which is averaged out in the structure that is given."]}}